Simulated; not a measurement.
{"material": "V₃Ge on AlGaN₂(0001)", "family": "contacts to nitride semiconductors", "design": {"semiconductor": "AlGaN2", "face": "(0001)", "contact": "V3Ge"}, "name": "V₃Ge on AlGaN₂(0001)", "semiconductor": "AlGaN2", "semiconductor_face": "(0001)", "contact": "V3Ge", "contact_structure": "relaxed from COD 1538974", "contact_space_group": "Pm-3n", "spin": "none, so any magnetic order is left out", "terminating_element": null, "segregated_element": null, "method": "Periodic cells of alternating semiconductor and contact, each with two interfaces and its own orientation of the contact, which takes the strain. The learned potential PET-MAD chose each cell's endings and arrangement. Our DFT code then relaxed all but the semiconductor's middle in r²SCAN (PAW, 480 eV). A barrier joins r²SCAN's Fermi level to the bulk's HSE06 band edges through the electrostatic potential in that middle, with spin–orbit coupling in the valence edge. It is the named face's, and the interface energy is the mean of that face's and the opposite one's. The interface energy is against the bulk semiconductor and the strained contact, whose strain energy is the learned potential's, at the chemical potentials given, which are in the middle of any range that is left free, and against the pure element for any added atoms. That with no reservoir has each cell at the potentials that favour it least, of those that the two crystals allow with the difference between the two mixed elements held as given. A relaxation has settled once its forces are under 0.12 eV/Å and the next step promises under 0.03 eV, or once they are under 0.35 eV/Å and two steps have gained under 0.03 eV.", "check_against_measurements": {"summary": "This method failed its comparison with measurements on such contacts. Against published electron barriers of 13 contacts on GaN and AlN, it was 1.16 eV off (root mean square), though studies of n-type and p-type layers differ by more than that among themselves. Within one study, the difference between two contacts was 1.00 eV off, which is worse than the 0.42 eV of predicting none. AlGaN₂, BN, most compounds and interface energies are unchecked. That comparison came before the search was made to favour stoichiometric faces, and a rerun of most of its cases was still worse than predicting none. The calculated gaps of GaN and AlN are 3.15 and 5.61 eV, against a measured 3.43 (Liu et al., MRS Proceedings) and 6.02 (Physical Review B 82, 075208, 2010). So these values are this method's, and aren't known to be a real contact's.", "properties": {}}, "notes": ["across this face the ordered alloy is a stack of pure planes, and each face is tried with only three of its four endings, so which parent compound's layer the contact meets, and a surplus of up to a plane, needn't be a preference", "on this polar face the barrier is rough, as the potential's slope in the semiconductor's middle is followed in a straight line to the face", "every interface is clean and at 0 K; the search lets the outer 3 to 4 Å of each crystal mix, which for a reactive metal can take up most or all of the contact, as that may be only 11 Å thick", "the search is short and can miss the lowest arrangement, and the barriers have no image lowering or band bending", "the k-mesh is shifted to leave out the zone's centre, so states at a band's very edge aren't sampled; a negative barrier means that the Fermi level lies in the band, and its size is rough", "VASP supplied the band edges' small steps from the k-mesh to the true extrema, and the spin–orbit shift", "the two mixed elements' chemical potentials differ as the energies of formation of AlN and GaN do, or as nearly as the contact allows", "in choosing the cells, any more or less N than a stoichiometric face has was priced at whichever end of the semiconductor's range of chemical potentials favours it least", "AlGaN₂ is an ordered crystal, which stands for the alloy with equal parts", "the search could add or remove outer atoms, so the element that meets the contact needn't be the one that usually ends this face"], "caution": "Some of these results are doubtful; see the notes after them.", "electron_barrier_eV": 1.31, "hole_barrier_eV": 2.87, "hse06_band_gap_eV": 4.18, "interface_energy_J_per_m2": 0.85, "interface_energy_with_no_reservoir_J_per_m2": 1.56, "values_are": "means over the cells", "cells_without_a_result": 0, "barrier_standard_error_eV": 0.27, "barrier_standard_error_is": "from these cells' scatter", "chemical_potentials_against_the_elements_eV": {"Al": -2.6, "Ga": -0.65, "N": -0.65, "V": -0.26, "Ge": -0.77}, "cells": [{"contact_face": "(111)", "contact_strains_percent": [-6.1, -6.1], "area_angstrom2": 34.3, "formula": "Al16Ga20Ge10N39V31", "electron_barrier_eV": 1.59, "hole_barrier_eV": 2.6, "interface_energy_J_per_m2": 0.77, "rough_electron_barrier_at_the_opposite_face_eV": 1.35, "k_mesh": [6, 6, 1], "largest_force_eV_per_angstrom": 0.097, "relaxation_settled": true, "thickest_mixed_layer_angstrom": 0.2, "contact_atoms": 41, "contact_atoms_over_3.6_angstrom_from_the_semiconductors": 27, "structure_from_the_learned_potential": {"lattice_angstrom": [[6.291, 0.0, 0.0], [-3.145, 5.448, 0.0], [-1.93, -0.351, 39.221]], "species": ["Ge", "V", "V", "V", "Ge", "V", "V", "V", "Ge", "N", "N", "N", "N", "Ga", "Ga", "Ga", "Ga", "N", "N", "N", "N", "Al", "Al", "Al", "Al", "N", "N", "N", "N", "Ga", "Ga", "Ga", "Ga", "N", "N", "N", "N", "Al", "Al", "Al", "Al", "N", "N", "N", "N", "Ga", "Ga", "Ga", "Ga", "N", "N", "N", "N", "Al", "Al", "Al", "Al", "N", "N", "N", "N", "Ga", "Ga", "Ga", "Ga", "Al", "N", "N", "N", "N", "Al", "Al", "Al", "Ga", "N", "N", "N", "Ga", "Ga", "N", "Ga", "N", "N", "V", "V", "N", "V", "V", "Ge", "V", "V", "V", "Ge", "V", "V", "V", "Ge", "V", "V", "V", "Ge", "V", "V", "V", "Ge", "V", "V", "V", "Ge", "V", "V", "V", "Ge", "V", "V", "V"], "cartesian_positions_angstrom": [[-0.0, 3.628, -14.785], [-0.727, 1.351, -14.145], [2.337, 4.136, -14.148], [-1.61, 5.396, -14.148], [3.145, 1.814, -13.61], [-1.409, 3.212, -12.488], [0.342, 5.06, -12.489], [1.066, 2.616, -12.486], [6.289, -0.004, -12.243], [0.046, 5.427, -10.571], [1.532, 2.691, -10.57], [-1.579, 2.774, -10.57], [3.144, 5.446, -10.364], [3.146, 1.815, -9.952], [1.563, 4.488, -9.818], [-1.525, 4.557, -9.818], [-0.04, 1.846, -9.818], [3.146, 1.815, -7.961], [-1.562, 4.545, -7.892], [1.572, 4.527, -7.892], [-0.01, 1.822, -7.892], [1.579, 2.712, -7.311], [3.152, 0.011, -7.311], [4.705, 2.724, -7.311], [3.145, 5.447, -7.308], [-0.001, 0.0, -5.433], [-1.58, 2.725, -5.434], [3.147, 0.005, -5.434], [1.574, 2.72, -5.434], [1.572, 4.539, -4.753], [3.144, 1.817, -4.746], [-1.572, 4.542, -4.753], [-0.003, 1.817, -4.753], [1.573, 4.54, -2.798], [3.145, 1.816, -2.798], [-1.573, 4.54, -2.798], [0.0, 1.816, -2.798], [0.0, 0.0, -2.226], [-1.573, 2.724, -2.226], [3.145, 0.0, -2.226], [1.573, 2.724, -2.226], [0.0, 0.0, -0.334], [-1.573, 2.724, -0.334], [3.145, 0.0, -0.334], [1.573, 2.724, -0.334], [1.573, 4.54, 0.334], [3.145, 1.816, 0.334], [-1.573, 4.54, 0.334], [0.0, 1.816, 0.334], [1.573, 4.54, 2.3], [3.145, 1.816, 2.3], [-1.573, 4.54, 2.3], [0.0, 1.816, 2.3], [0.0, 0.0, 2.872], [-1.573, 2.724, 2.872], [3.145, 0.0, 2.872], [1.573, 2.724, 2.872], [-0.002, 0.003, 4.772], [-1.571, 2.725, 4.774], [3.144, 0.001, 4.774], [1.57, 2.723, 4.772], [1.574, 4.539, 5.419], [3.145, 1.82, 5.42], [-1.576, 4.542, 5.419], [0.001, 1.817, 5.429], [4.714, 2.73, 7.944], [1.575, 4.536, 7.391], [0.001, 1.814, 7.418], [-1.578, 4.542, 7.398], [3.149, 1.821, 7.393], [0.004, 5.45, 7.926], [1.58, 2.727, 7.963], [3.137, 5.439, 7.956], [3.171, 1.789, 10.565], [0.007, 5.451, 9.809], [1.594, 2.73, 9.875], [3.133, 5.437, 9.896], [-1.543, 4.574, 10.479], [0.009, 1.823, 10.459], [4.73, 2.748, 9.874], [1.523, 4.548, 10.609], [-0.114, 1.793, 12.523], [-1.475, 4.615, 12.595], [4.292, 2.709, 12.89], [1.778, 1.291, 12.824], [2.358, 3.178, 12.958], [2.844, 5.092, 12.996], [0.453, 3.704, 13.076], [4.012, 0.405, 14.295], [-0.235, 1.765, 14.659], [-1.446, 5.214, 14.669], [2.321, 2.664, 14.86], [-1.872, 3.204, 15.938], [0.555, 3.833, 16.214], [2.661, 5.15, 16.226], [3.508, 0.94, 16.614], [1.158, 1.462, 16.969], [2.788, 3.278, 17.826], [-1.154, 4.621, 17.849], [-1.12, 1.908, 17.915], [1.221, 5.066, 18.575], [2.724, 1.455, 19.255], [0.457, 0.151, 19.26], [0.464, 2.774, 19.268], [-1.94, 3.275, 20.0], [-0.302, 5.09, 20.738], [5.121, 0.952, 20.738], [1.967, 3.785, 20.74], [1.215, 1.459, 21.459], [-0.416, 3.283, 22.191], [3.608, 1.957, 22.19], [-2.696, 4.582, 22.194], [1.212, 5.091, 22.93], [-0.334, 1.475, 23.612], [2.004, 2.793, 23.611], [1.973, 0.112, 23.615]]}, "structure_relaxed_in_r2scan": {"lattice_angstrom": [[6.291, 0.0, 0.0], [-3.145, 5.448, 0.0], [-1.971, -0.348, 39.228]], "species": ["Ge", "V", "V", "V", "Ge", "V", "V", "V", "Ge", "N", "N", "N", "N", "Ga", "Ga", "Ga", "Ga", "N", "N", "N", "N", "Al", "Al", "Al", "Al", "N", "N", "N", "N", "Ga", "Ga", "Ga", "Ga", "N", "N", "N", "N", "Al", "Al", "Al", "Al", "N", "N", "N", "N", "Ga", "Ga", "Ga", "Ga", "N", "N", "N", "N", "Al", "Al", "Al", "Al", "N", "N", "N", "N", "Ga", "Ga", "Ga", "Ga", "Al", "N", "N", "N", "N", "Al", "Al", "Al", "Ga", "N", "N", "N", "Ga", "Ga", "N", "Ga", "N", "N", "V", "V", "N", "V", "V", "Ge", "V", "V", "V", "Ge", "V", "V", "V", "Ge", "V", "V", "V", "Ge", "V", "V", "V", "Ge", "V", "V", "V", "Ge", "V", "V", "V", "Ge", "V", "V", "V"], "cartesian_positions_angstrom": [[0.0, 3.631, -14.801], [-0.749, 1.356, -14.126], [2.344, 4.119, -14.123], [-1.594, 5.422, -14.124], [3.147, 1.818, -13.616], [-1.422, 3.2, -12.52], [0.334, 5.078, -12.522], [1.084, 2.615, -12.521], [6.291, 0.0, -12.227], [0.058, 5.424, -10.566], [1.522, 2.685, -10.566], [-1.582, 2.787, -10.566], [3.144, 5.448, -10.341], [3.145, 1.816, -9.963], [1.565, 4.479, -9.824], [-1.517, 4.566, -9.824], [-0.05, 1.852, -9.824], [3.145, 1.816, -7.943], [-1.56, 4.546, -7.875], [1.571, 4.526, -7.875], [-0.012, 1.824, -7.875], [1.577, 2.712, -7.313], [3.153, 0.01, -7.313], [4.705, 2.726, -7.313], [3.145, 5.448, -7.316], [-0.0, 0.0, -5.425], [-1.579, 2.725, -5.423], [3.149, 0.005, -5.423], [1.575, 2.719, -5.423], [1.574, 4.538, -4.76], [3.145, 1.816, -4.752], [-1.572, 4.542, -4.76], [-0.003, 1.816, -4.76], [1.573, 4.54, -2.798], [3.145, 1.816, -2.798], [-1.573, 4.54, -2.798], [0.0, 1.816, -2.798], [0.0, 0.0, -2.226], [-1.573, 2.724, -2.226], [3.145, 0.0, -2.226], [1.573, 2.724, -2.226], [0.0, 0.0, -0.334], [-1.573, 2.724, -0.334], [3.145, 0.0, -0.334], [1.573, 2.724, -0.334], [1.573, 4.54, 0.334], [3.145, 1.816, 0.334], [-1.573, 4.54, 0.334], [0.0, 1.816, 0.334], [1.573, 4.54, 2.3], [3.145, 1.816, 2.3], [-1.573, 4.54, 2.3], [0.0, 1.816, 2.3], [0.0, 0.0, 2.872], [-1.573, 2.724, 2.872], [3.145, 0.0, 2.872], [1.573, 2.724, 2.872], [0.004, -0.0, 4.763], [-1.565, 2.722, 4.766], [3.149, -0.003, 4.766], [1.575, 2.72, 4.764], [1.579, 4.536, 5.421], [3.152, 1.816, 5.421], [-1.571, 4.539, 5.423], [0.006, 1.812, 5.432], [4.725, 2.723, 7.955], [1.585, 4.531, 7.379], [0.011, 1.807, 7.405], [-1.57, 4.538, 7.387], [3.16, 1.815, 7.378], [0.014, 5.445, 7.938], [1.594, 2.72, 7.971], [3.145, 5.433, 7.971], [3.194, 1.779, 10.596], [0.018, 5.442, 9.807], [1.611, 2.715, 9.862], [3.141, 5.426, 9.892], [-1.532, 4.561, 10.491], [0.023, 1.814, 10.465], [4.745, 2.737, 9.861], [1.532, 4.529, 10.623], [-0.086, 1.789, 12.518], [-1.474, 4.601, 12.56], [4.32, 2.675, 12.945], [1.809, 1.293, 12.851], [2.392, 3.171, 13.013], [2.849, 5.109, 13.069], [0.497, 3.718, 13.089], [4.004, 0.389, 14.374], [-0.272, 1.798, 14.688], [-1.463, 5.168, 14.634], [2.288, 2.671, 14.923], [-1.922, 3.246, 15.99], [0.505, 3.849, 16.277], [2.622, 5.146, 16.299], [3.472, 0.991, 16.672], [1.116, 1.48, 17.035], [2.75, 3.286, 17.888], [-1.191, 4.645, 17.893], [-1.159, 1.918, 17.943], [1.183, 5.083, 18.62], [2.682, 1.454, 19.291], [0.416, 0.146, 19.299], [0.422, 2.804, 19.308], [-1.984, 3.283, 20.048], [-0.34, 5.096, 20.78], [5.086, 0.975, 20.778], [1.926, 3.8, 20.779], [1.177, 1.469, 21.482], [-0.447, 3.296, 22.227], [3.564, 1.949, 22.238], [-2.746, 4.604, 22.231], [1.175, 5.1, 22.962], [-0.375, 1.484, 23.625], [1.966, 2.808, 23.628], [1.937, 0.114, 23.628]]}}, {"contact_face": "(111)", "contact_strains_percent": [-6.1, -6.1], "area_angstrom2": 34.3, "formula": "Al16Ga16Ge8N36V29", "electron_barrier_eV": 1.04, "hole_barrier_eV": 3.14, "interface_energy_J_per_m2": 0.94, "rough_electron_barrier_at_the_opposite_face_eV": 1.7, "k_mesh": [6, 6, 1], "largest_force_eV_per_angstrom": 0.03, "relaxation_settled": true, "thickest_mixed_layer_angstrom": 0.3, "contact_atoms": 37, "contact_atoms_over_3.6_angstrom_from_the_semiconductors": 20, "structure_from_the_learned_potential": {"lattice_angstrom": [[6.291, 0.0, 0.0], [-3.145, 5.448, 0.0], [0.592, -1.729, 35.349]], "species": ["V", "V", "V", "Ge", "V", "V", "V", "Ge", "N", "V", "V", "V", "V", "N", "N", "N", "N", "Ga", "Ga", "Ga", "Ga", "N", "N", "N", "N", "Al", "Al", "Al", "Al", "N", "N", "N", "N", "Ga", "Ga", "Ga", "Ga", "N", "N", "N", "N", "Al", "Al", "Al", "Al", "N", "N", "N", "N", "Ga", "Ga", "Ga", "Ga", "N", "N", "N", "N", "Al", "Al", "Al", "Al", "N", "N", "N", "N", "Ga", "Ga", "Ga", "Ga", "Al", "N", "N", "Al", "N", "N", "Al", "Al", "N", "N", "V", "V", "N", "V", "V", "Ge", "V", "V", "V", "Ge", "V", "V", "V", "Ge", "V", "V", "V", "Ge", "V", "V", "V", "Ge", "V", "V", "V", "Ge"], "cartesian_positions_angstrom": [[-1.551, 3.586, -15.857], [2.442, 4.949, -15.836], [2.442, 2.248, -15.839], [0.057, 1.811, -15.069], [1.685, 0.056, -14.415], [0.75, 4.099, -14.385], [4.066, 1.214, -14.325], [3.204, 3.582, -13.821], [1.568, 0.608, -12.592], [5.986, 0.259, -12.514], [-1.011, 2.805, -12.501], [1.415, 2.47, -12.417], [0.036, 5.214, -12.259], [-1.542, 2.748, -10.596], [3.076, 5.431, -10.537], [1.598, 2.713, -10.518], [0.013, 5.443, -10.382], [-1.625, 4.551, -9.867], [3.194, 1.841, -9.869], [-0.004, 1.801, -9.853], [1.581, 4.507, -9.795], [3.158, 1.828, -7.92], [-1.588, 4.54, -7.917], [0.0, 1.815, -7.914], [1.575, 4.527, -7.874], [3.139, 0.003, -7.329], [-1.571, 2.73, -7.31], [1.579, 2.714, -7.305], [3.144, 5.447, -7.301], [-0.002, 0.002, -5.428], [-1.572, 2.726, -5.433], [3.141, 0.002, -5.444], [1.572, 2.719, -5.43], [1.568, 4.54, -4.757], [3.147, 1.815, -4.754], [-1.572, 4.543, -4.753], [-0.001, 1.817, -4.75], [1.573, 4.54, -2.798], [3.145, 1.816, -2.798], [-1.573, 4.54, -2.798], [0.0, 1.816, -2.798], [0.0, 0.0, -2.226], [-1.573, 2.724, -2.226], [3.145, 0.0, -2.226], [1.573, 2.724, -2.226], [0.0, 0.0, -0.334], [-1.573, 2.724, -0.334], [3.145, 0.0, -0.334], [1.573, 2.724, -0.334], [1.573, 4.54, 0.334], [3.145, 1.816, 0.334], [-1.573, 4.54, 0.334], [0.0, 1.816, 0.334], [1.573, 4.54, 2.3], [3.145, 1.816, 2.3], [-1.573, 4.54, 2.3], [0.0, 1.816, 2.3], [0.0, 0.0, 2.872], [-1.573, 2.724, 2.872], [3.145, 0.0, 2.872], [1.573, 2.724, 2.872], [-0.01, 0.009, 4.775], [-1.568, 2.718, 4.785], [3.148, 0.012, 4.782], [1.57, 2.712, 4.798], [1.572, 4.535, 5.404], [3.154, 1.823, 5.424], [-1.579, 4.544, 5.376], [-0.006, 1.812, 5.435], [3.124, -0.006, 7.896], [-1.584, 4.564, 7.324], [1.567, 4.529, 7.378], [6.291, -0.032, 7.968], [3.178, 1.841, 7.498], [-0.016, 1.816, 7.495], [-1.556, 2.816, 8.011], [1.579, 2.731, 7.986], [1.597, 2.716, 9.91], [-1.56, 2.934, 9.955], [0.215, 4.12, 10.22], [3.314, 1.504, 10.208], [4.762, 0.087, 10.186], [-0.123, 1.472, 10.318], [2.988, 4.132, 10.471], [1.496, 0.133, 11.657], [-1.079, 3.232, 12.003], [1.639, 2.584, 12.017], [4.301, -0.151, 12.158], [3.693, 1.892, 13.3], [3.041, 4.31, 13.561], [-0.028, 1.338, 13.58], [2.2, -0.028, 13.973], [0.683, 3.649, 14.301], [4.587, 0.515, 15.173], [-1.714, 3.222, 15.197], [2.197, 1.897, 15.268], [0.624, 0.051, 15.931], [2.164, 3.697, 16.606], [-0.104, 2.378, 16.608], [-0.104, 4.996, 16.602], [3.8, 1.867, 17.345], [-1.727, 4.188, 18.087], [1.411, 1.382, 18.093], [5.424, 0.045, 18.096], [0.653, 3.686, 18.808]]}, "structure_relaxed_in_r2scan": {"lattice_angstrom": [[6.291, 0.0, 0.0], [-3.145, 5.448, 0.0], [0.605, -1.839, 35.361]], "species": ["V", "V", "V", "Ge", "V", "V", "V", "Ge", "N", "V", "V", "V", "V", "N", "N", "N", "N", "Ga", "Ga", "Ga", "Ga", "N", "N", "N", "N", "Al", "Al", "Al", "Al", "N", "N", "N", "N", "Ga", "Ga", "Ga", "Ga", "N", "N", "N", "N", "Al", "Al", "Al", "Al", "N", "N", "N", "N", "Ga", "Ga", "Ga", "Ga", "N", "N", "N", "N", "Al", "Al", "Al", "Al", "N", "N", "N", "N", "Ga", "Ga", "Ga", "Ga", "Al", "N", "N", "Al", "N", "N", "Al", "Al", "N", "N", "V", "V", "N", "V", "V", "Ge", "V", "V", "V", "Ge", "V", "V", "V", "Ge", "V", "V", "V", "Ge", "V", "V", "V", "Ge", "V", "V", "V", "Ge"], "cartesian_positions_angstrom": [[-1.519, 3.634, -15.778], [2.468, 4.982, -15.769], [2.436, 2.287, -15.772], [0.093, 1.845, -14.975], [1.727, 0.051, -14.357], [0.764, 4.163, -14.214], [4.074, 1.33, -14.297], [3.203, 3.618, -13.776], [1.555, 0.544, -12.526], [5.962, 0.289, -12.582], [-1.032, 2.713, -12.549], [1.453, 2.418, -12.455], [0.127, 5.564, -12.2], [-1.533, 2.762, -10.59], [3.063, 5.434, -10.528], [1.588, 2.7, -10.515], [0.018, 5.446, -10.321], [-1.634, 4.559, -9.883], [3.199, 1.87, -9.856], [-0.01, 1.796, -9.872], [1.589, 4.489, -9.808], [3.156, 1.83, -7.89], [-1.592, 4.537, -7.897], [-0.002, 1.812, -7.89], [1.574, 4.519, -7.856], [3.138, -0.002, -7.345], [-1.568, 2.73, -7.311], [1.573, 2.712, -7.304], [3.14, 5.444, -7.309], [-0.002, -0.001, -5.415], [-1.571, 2.724, -5.417], [3.142, -0.0, -5.436], [1.572, 2.716, -5.413], [1.567, 4.538, -4.767], [3.147, 1.811, -4.762], [-1.572, 4.541, -4.763], [-0.002, 1.813, -4.758], [1.573, 4.54, -2.798], [3.145, 1.816, -2.798], [-1.573, 4.54, -2.798], [0.0, 1.816, -2.798], [0.0, 0.0, -2.226], [-1.573, 2.724, -2.226], [3.145, 0.0, -2.226], [1.573, 2.724, -2.226], [0.0, 0.0, -0.334], [-1.573, 2.724, -0.334], [3.145, 0.0, -0.334], [1.573, 2.724, -0.334], [1.573, 4.54, 0.334], [3.145, 1.816, 0.334], [-1.573, 4.54, 0.334], [0.0, 1.816, 0.334], [1.573, 4.54, 2.3], [3.145, 1.816, 2.3], [-1.573, 4.54, 2.3], [0.0, 1.816, 2.3], [0.0, 0.0, 2.872], [-1.573, 2.724, 2.872], [3.145, 0.0, 2.872], [1.573, 2.724, 2.872], [-0.009, 0.007, 4.763], [-1.566, 2.719, 4.766], [3.148, 0.012, 4.766], [1.569, 2.717, 4.78], [1.568, 4.539, 5.426], [3.154, 1.826, 5.438], [-1.576, 4.542, 5.394], [-0.004, 1.812, 5.454], [3.114, 0.008, 7.944], [-1.579, 4.554, 7.325], [1.56, 4.537, 7.383], [6.299, -0.04, 7.983], [3.17, 1.849, 7.432], [-0.008, 1.81, 7.456], [-1.556, 2.795, 8.02], [1.579, 2.726, 8.003], [1.596, 2.693, 9.923], [-1.556, 2.894, 9.949], [0.228, 4.108, 10.29], [3.3, 1.482, 10.334], [4.736, 0.086, 10.347], [-0.131, 1.446, 10.498], [2.982, 4.154, 10.53], [1.511, 0.079, 11.78], [-1.106, 3.158, 12.032], [1.712, 2.536, 12.097], [4.292, -0.249, 12.301], [3.776, 1.823, 13.416], [3.089, 4.231, 13.682], [0.008, 1.267, 13.694], [2.267, -0.081, 14.088], [0.729, 3.576, 14.435], [4.63, 0.433, 15.291], [-1.664, 3.163, 15.3], [2.239, 1.825, 15.354], [0.669, -0.016, 16.039], [2.222, 3.636, 16.727], [-0.069, 2.298, 16.718], [-0.085, 4.929, 16.7], [3.844, 1.793, 17.438], [-1.674, 4.104, 18.186], [1.456, 1.331, 18.187], [5.468, -0.022, 18.192], [0.707, 3.62, 18.898]]}}], "notes_on_the_results": {"notes": ["in cells 1 and 2 the two interfaces together hold much more N than the semiconductor's formula gives, as the search could add and remove atoms; a real contact with less N to draw on could have another barrier", "the search could add or remove atoms at the chemical potentials given, as if from a reservoir, and the interface energy includes what that gained; had the two crystals been their only source, with pure elements left over or the alloy's proportions shifted, the same cells would give 1.56 J/m², or less if those elements reacted in turn"]}, "run_times": ["structure search with the learned potential PET-MAD, 2 runs (105 to 116 atoms): 479 to 523 s each on 16 vCPUs (AMD EPYC).", "r²SCAN relaxation in our DFT code, 2 runs (105 to 116 atoms): 455 to 479 s each on 16 vCPUs (AMD EPYC, Intel Xeon).", "r²SCAN single point in our DFT code (116 atoms): 976 s on 16 vCPUs (AMD EPYC).", "r²SCAN single point in our DFT code (105 atoms): 158 s on 16 vCPUs (AMD EPYC)."]}